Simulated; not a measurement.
{"formula": "CoNi14In", "space_group": "Amm2", "property": "magnetic ground state among collinear orders", "method": {"name": "r²SCAN", "program": "dft", "known_error": "On metals of V to Ni other than oxides and halides in our tests, it told rightly whether a magnet has a net moment or is an antiferromagnet in 82 of 96, made strong magnets' net moments 14% too large on average, and gave moments to 13 of 22 that have no magnetic order. Its competing phases and elements may have used any of our builds. Put on one zero, their energies agreed within 0.13 meV per atom in nine of ten, but about one magnetic run in fifty ended in another state."}, "notes": ["The moments are spins alone, and a site's is that within a sphere whose radius is about 0.4 of its atom's shortest bond.", "A label such as Ni1 counts that element's sites, in the structure's order.", "Moments that are too large can reverse the polarisation's sign, as they do in iron.", "r²SCAN puts the magnetic metals Cr, Fe and Co too low in energy beside many of their compounds, so one that has been made can seem unstable, most of all where that element is among its competing phases.", "In our tests r²SCAN made most magnetic metals' net moments too large, a few by over half. A weak moment can be several times too large, and even a large one may not be real."], "caution": "Some of these results are doubtful; see the notes after them.", "values": {"magnetic_order": "ferromagnetic", "kind_of_order_is_decided_in_this_method": true, "net_moment_μB_per_formula_unit": 11.01, "magnetisation_T": 0.72, "site_moments_μB": {"Co": 1.83, "Ni1": 0.8, "Ni2": 0.76, "Ni3": 0.82, "Ni4": 0.71, "Ni5": 0.57, "Ni6": 0.82, "Ni7": 0.72, "In": -0.03}, "spin_polarisation_at_fermi_level_percent": -70, "list_of_orders": [{"order": "parallel spins", "energy_meV_per_magnetic_atom": 0}, {"order": "spins opposed in none of the Ni1–Ni4 pairs at 2.43 Å, none of the Ni1–Ni7 pairs at 2.43 Å, none of the Ni6–Ni7 pairs at 2.47 Å and all of the Co–Ni3 pairs at 2.48 Å", "energy_meV_per_magnetic_atom": 36}, {"order": "spins opposed in all of the Ni1–Ni4 pairs at 2.43 Å, none of the Ni1–Ni7 pairs at 2.43 Å, none of the Ni6–Ni7 pairs at 2.47 Å and none of the Co–Ni3 pairs at 2.48 Å", "energy_meV_per_magnetic_atom": 51}]}, "structure": {"cell": {"a": 8.173, "b": 5.02, "c": 8.662}, "sites": [["Co", "2a", 0, 0, 0], ["Ni", "2b", 0.5, 0, 0.1675], ["Ni", "2b", 0.5, 0, 0.6688], ["Ni", "4c", 0.2487, 0, 0.8357], ["Ni", "4c", 0.2595, 0, 0.332], ["Ni", "4d", 0, 0.2502, 0.2496], ["Ni", "4e", 0.5, 0.2481, 0.9162], ["Ni", "8f", 0.2576, 0.2441, 0.0859], ["In", "2a", 0, 0, 0.4997]], "relaxed_in": "r²SCAN", "starting_structure": "a calculated one from the Alexandria database"}, "ground_state": {"method": "r²SCAN", "program": "dft", "energy_above_hull_meV_per_atom": 93}, "notes_on_the_results": {"notes": ["By their coarse meshes of k-points, the list's energies can be several meV off.", "The polarisation is averaged over about 0.1 eV, and is negative since it favours the minority spin.", "This is the lowest state found from 49 collinear starts. The list's distances and energies, per Co or Ni atom, are from rougher runs with fewer k-points, on the structure relaxed from parallel spins. With the two compared states relaxed and with the full k-points, the best other state lies 34 meV per Co or Ni atom higher. The list leaves out further states, from +52 up."]}}